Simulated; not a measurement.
{"formula": "Ca3Pd4Sn7", "space_group": "C2/m", "property": "electric field gradients and quadrupole couplings", "method": {"name": "r²SCAN", "program": "our DFT code", "known_error": "In our tests on 74 crystals, 83 quadrupole couplings of various elements lay typically 10% from the measured ones, and within 25% four times in five, though small ones can be far off."}, "notes": ["The gradients are for atoms at rest. Vzz is the tensor's principal value of largest size. A coupling is the size of eQVzz/h, for the isotope's tabulated quadrupole moment Q (Stone, IAEA, INDC(NDS)-0833, 2021). A site's number counts its element's sites in the structure's order.", "Spin–orbit coupling is left out, which can move the gradients at and beside Sn. In our tests it moved some heavy elements' by next to nothing, and Bi's in Bi₂Se₃ by over half."], "caution": "Some of these results are doubtful; see the notes after them.", "values": {"sites": {"Ca1": {"Vzz_1e21_V_per_m2": -0.78, "asymmetry": 0.33, "Vzz_axis": "towards a neighbouring Pd", "isotope": "43Ca", "quadrupole_coupling_size_MHz": 0.766, "highest_NQR_line_MHz": 0.162}, "Ca2": {"Vzz_1e21_V_per_m2": 1.56, "asymmetry": 0.2, "Vzz_axis": "towards a neighbouring Sn", "isotope": "43Ca", "quadrupole_coupling_size_MHz": 1.54, "highest_NQR_line_MHz": 0.328}, "Pd1": {"Vzz_1e21_V_per_m2": -2.69, "asymmetry": 0.64, "isotope": "105Pd", "quadrupole_coupling_size_MHz": 43.0, "highest_NQR_line_MHz": 12.1}, "Pd2": {"Vzz_1e21_V_per_m2": 1.7, "asymmetry": 0.5, "isotope": "105Pd", "quadrupole_coupling_size_MHz": 27.1, "highest_NQR_line_MHz": 7.79}, "Sn1": {"Vzz_1e21_V_per_m2": -12.3, "asymmetry": 0.46}, "Sn2": {"Vzz_1e21_V_per_m2": 15.8, "asymmetry": 0.76}, "Sn3": {"Vzz_1e21_V_per_m2": 2.21, "asymmetry": 0.61}, "Sn4": {"Vzz_1e21_V_per_m2": -6.96, "asymmetry": 0.46}}}, "structure": {"cell": {"a": 16.943, "b": 4.502, "c": 10.153, "beta": 124.17}, "sites": [["Ca", "2a", 0, 0, 0], ["Ca", "4i", 0.3161, 0, 0.3125], ["Pd", "4i", 0.1247, 0, 0.8493], ["Pd", "4i", 0.3428, 0, 0.7209], ["Sn", "2c", 0, 0, 0.5], ["Sn", "4i", 0.1664, 0, 0.431], ["Sn", "4i", 0.3145, 0, 0.9542], ["Sn", "4i", 0.4963, 0, 0.2683]], "relaxed_in": "r²SCAN", "starting_structure": "a calculated one from the Alexandria database"}, "ground_state": {"method": "r²SCAN", "program": "our DFT code", "energy_above_hull_meV_per_atom": 48, "magnetic_order": "none"}, "notes_on_the_results": {"notes": ["The gradient at Pd1 and Pd2 is what is left of large parts that cancel. In our repeats of gradients over 0.3 × 10²¹ V/m² that passed our other checks, our DFT code's and VASP's sizes differed by over a quarter at 3 of 36 sites of Pd and 12 of 55 of Pt.", "At Pd1, Pd2, Sn1, Sn2, Sn3 and Sn4, a coarser mesh of k-points may change the gradient by up to a quarter, or by 0.04 × 10²¹ V/m² where it is small."]}, "run_times": {"this_property": ["Our DFT code, r²SCAN single point with electric field gradients, 2 runs (14 atoms): 21 s (288 k-points) and 44 s (675 k-points) on 16 vCPUs (Intel Xeon)."]}}